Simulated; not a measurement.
{"formula": "Sr2HfZrO6", "space_group": "Fm-3m", "property": "electronic permittivity and Born charges", "method": {"name": "HSE06 perturbation theory, with the ions held, on the structure from r²SCAN", "program": "dft", "known_error": "In our tests of HSE06 on 19 crystals without moments, the electronic permittivity was typically 2% from the measured one, and at worst 35% too low."}, "notes": ["The indices and the reflectance, at normal incidence, hold well below the gap and above the vibrations, and the polarisability is by Clausius and Mossotti's relation.", "Tensors have x along a and y in the plane of a and b, and a Born tensor is that of the atom at its site's listed position, with a row for each direction of the field.", "The values leave out spin–orbit coupling.", "The remaining notes are on the crystal's structure and ground state.", "The gap in r²SCAN is typically 20 to 30% too narrow, by our tests."], "caution": "Some of these results are doubtful; see the notes after them.", "structure": {"cell": {"a": 8.265}, "sites": [["Sr", "8c", 0.25, 0.25, 0.25], ["Hf", "4a", 0, 0, 0], ["Zr", "4b", 0.5, 0.5, 0.5], ["O", "24e", 0.2491, 0, 0]], "relaxed_in": "r²SCAN", "starting_structure": "a calculated one from the Materials Project"}, "values": {"electronic_permittivity": 3.93, "refractive_index": 1.98, "principal_refractive_indices": [1.982, 1.982, 1.982], "birefringence": 0.0, "reflectance_below_the_gap": 0.108, "electronic_polarisability_Å3_per_formula_unit": 16.6, "electronic_permittivity_tensor": [[3.93, 0, 0], [0, 3.93, 0], [0, 0, 3.93]], "born_charges_e": [{"site": "Sr", "mean": 2.55}, {"site": "Hf", "mean": 5.71}, {"site": "Zr", "mean": 5.7}, {"site": "O", "mean": -2.75, "tensor": [[-4.6, 0, 0], [0, -1.83, 0], [0, 0, -1.83]]}]}, "ground_state": {"method": "r²SCAN", "program": "dft", "energy_above_hull_meV_per_atom": 45, "magnetic_order": "none"}, "notes_on_the_results": {"notes": ["The structure's stability wasn't tested in HSE06. In r²SCAN a vibration at Γ is imaginary, at 174i cm⁻¹.", "The remaining notes are on the crystal's structure and ground state.", "Another structure of this formula, one from our own calculations in space group P2_1/c, lies 45 meV per atom below the crystal."]}, "run_times": {"this_property": ["HSE06 single point (10 atoms, 16 k-points): 3 s on 16 vCPUs (AMD EPYC).", "HSE06 DFPT permittivity and Born charges with their ground state (10 atoms, 16 k-points, 32-point k-mesh for the field's response in a reduced basis, 384-point k-mesh for the sum of the electric susceptibility, 2×2×2 k-mesh for the exact exchange in that response): 3.1 min on 16 vCPUs (AMD EPYC).", "Together these used 51 vCPU-minutes."]}}